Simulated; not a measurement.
{"formula": "LaOsRhB2", "space_group": "F222", "property": "Mössbauer parameters", "of": {"nucleus": "189Os"}, "method": {"name": "r²SCAN", "program": "dft", "known_error": "These runs use's own PAW data, which differ from the ground state's."}, "notes": ["The parameters are for atoms at rest. Velocities are for the γ ray of 36.2 keV. The coupling is eQVzz, for the ground level's tabulated quadrupole moment Q of +860 mb (Stone, IAEA, INDC(NDS)-0833, 2021).", "The isomer shift is against a source of ¹⁸⁹Ir, from the density at the nucleus by a straight line that is fitted to the measured shifts of 5 sites. So few sites, none of them in an alloy, make the known error itself unsure, and three of them are complex ions, which we calculated in salts of our own choice. We haven't compared this nucleus's calculated couplings with measured ones.", "Spin–orbit coupling is left out, which can move the gradients at and beside Os. In our tests it moved some heavy elements' by next to nothing, and Bi's in Bi₂Se₃ by over half."], "structure": {"cell": {"a": 6.344, "b": 9.274, "c": 10.413}, "sites": [["La", "4a", 0, 0, 0], ["La", "4c", 0.25, 0.25, 0.25], ["Os", "8g", 0, 0, 0.3647], ["Rh", "8h", 0.25, 0.25, 0.617], ["B", "8f", 0, 0.3307, 0], ["B", "8i", 0.25, 0.5643, 0.25]], "relaxed_in": "r²SCAN", "starting_structure": "a calculated one from the Open Quantum Materials Database"}, "values": {"sites": {"Os": {"isomer_shift_mm_per_s": -1.16, "quadrupole_coupling_mm_per_s": 25.04, "Vzz_1e21_V_per_m2": 35.2, "asymmetry": 0.12, "Vzz_axis": "at 69° to its shortest bond (to B)"}}}, "ground_state": {"method": "r²SCAN", "program": "dft", "energy_above_hull_meV_per_atom": 0, "magnetic_order": "none"}, "notes_on_the_results": {"notes": ["By Löwdin's projections in the DFT code, Os's d orbitals hold 6.92 electrons, and dxy + dx²−y² − (dxz + dyz)/2 − dz² is −0.28, with z along the axis of Vzz. These counts move charge from anions to cations, so they compare only between sites with like neighbours, and to about 0.03 electron. A positive imbalance makes Vzz more positive, but uneven p orbitals, which aren't counted, often outweigh it."]}, "run_times": {"this_property": ["r²SCAN single point with electric field gradients (10 atoms, 2,880 k-points): 2.5 min on 4 vCPUs (Intel Xeon).", "r²SCAN single point with electric field gradients on a coarser k-mesh as a check (10 atoms, 1,215 k-points): 67 s on 4 vCPUs (Intel Xeon).", "r²SCAN single point (10 atoms, 576 k-points): 45 s on 4 vCPUs (Intel Xeon).", "Together these used 18 vCPU-minutes."]}}